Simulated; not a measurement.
{"formula": "Ta4Fe7Si6", "space_group": "Im-3m", "property": "altermagnetism and spin splitting", "method": {"name": "r²SCAN", "program": "dft", "known_error": "Its classing of a given order agreed with a second analysis for all 137 antiferromagnets in our tests, so it is as sure as the calculated order and structure."}, "notes": ["The values leave out spin–orbit coupling.", "The remaining notes are on the crystal's structure and ground state.", "r²SCAN puts the magnetic metals Cr, Fe and Co too low in energy beside many of their compounds, so one that has been made can seem unstable, most of all where that element is among its competing phases.", "r²SCAN can give a metal moments that are too large, or that the real one lacks, and can choose the wrong order."], "caution": "The crystal's structure or ground state is in some doubt; see the notes after the results.", "structure": {"cell": {"a": 7.563}, "sites": [["Ta", "8c", 0.25, 0.25, 0.25], ["Fe", "2a", 0, 0, 0], ["Fe", "12d", 0.25, 0, 0.5], ["Si", "12e", 0.3138, 0, 0]], "relaxed_in": "r²SCAN", "starting_structure": "a calculated one from the Alexandria database"}, "values": {"is_altermagnet": false, "largest_spin_moment_within_a_sphere_μB": 1.57, "best_other_order_less_best_altermagnet_meV_per_magnetic_atom": -39}, "ground_state": {"method": "r²SCAN", "program": "dft", "energy_above_hull_meV_per_atom": 104, "magnetic_order": "antiferromagnetic"}, "notes_on_the_results": {"notes": ["In the calculated order, spins are opposed in 1/3 of the Fe2–Fe2 pairs at 2.67 Å and in none at 3.78 Å. An element's sites are numbered as they come in the structure. The real crystal's pattern can be another.", "It isn't an altermagnet, since a translation takes one spin's atoms to the other's, which makes the two spins' bands the same at every k-point. Of the orders that were searched, the best altermagnet lies 39 meV per magnetic atom higher. That compares the best order of each sort on the structure and k-points of the search's rougher runs, and so leaves out what each gains by relaxing.", "The remaining notes are on the crystal's structure and ground state.", "In its magnetic order, a distortion strains the crystal by up to 0.4% and shifts atoms by up to 0.03 Å, which is averaged out in the structure that is given."]}}